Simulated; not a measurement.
{"formula": "MgHgTe2", "space_group": "P-4m2", "property": "electric field gradients and quadrupole couplings", "method": {"name": "r²SCAN+rVV10", "program": "dft", "known_error": "These runs use's own PAW data, which differ from the ground state's."}, "notes": ["The gradients are for atoms at rest. Vzz is the tensor's principal value of largest size. A coupling is the size of eQVzz/h, for the isotope's tabulated quadrupole moment Q (Stone, IAEA, INDC(NDS)-0833, 2021).", "Spin–orbit coupling is left out, which can move the gradients at and beside Hg and Te. In our tests it moved some heavy elements' by next to nothing, and Bi's in Bi₂Se₃ by over half.", "We haven't compared a gradient at Hg with measurement, so the known error doesn't cover it.", "The remaining notes are on the crystal's structure and ground state.", "Without spin–orbit coupling, a narrow gap in r²SCAN+rVV10 of a compound of Sb, Te, Hg or Tl can be too wide as well as too narrow.", "With spin–orbit coupling a gap in r²SCAN+rVV10 is usually too narrow, so it needn't be nearer the real one than the gap without."], "caution": "Some of these results are doubtful; see the notes after them.", "structure": {"cell": {"a": 4.606, "c": 6.416}, "sites": [["Mg", "1a", 0, 0, 0], ["Hg", "1c", 0.5, 0.5, 0.5], ["Te", "2g", 0, 0.5, 0.2432]], "relaxed_in": "r²SCAN+rVV10", "starting_structure": "a calculated one from the Open Quantum Materials Database"}, "values": {"sites": {"Mg": {"Vzz_1e21_V_per_m2": 0.2, "asymmetry": 0.0, "isotope": "25Mg", "quadrupole_coupling_size_MHz": 0.963, "highest_NQR_line_MHz": 0.289}, "Hg": {"Vzz_1e21_V_per_m2": -0.73, "asymmetry": 0.0, "Vzz_axis": "along c", "isotope": "201Hg", "quadrupole_coupling_size_MHz": 6.81, "highest_NQR_line_MHz": 3.4}, "Te": {"Vzz_1e21_V_per_m2": -18.1, "asymmetry": 0.94}}}, "ground_state": {"method": "r²SCAN+rVV10", "program": "dft", "energy_above_hull_meV_per_atom": 15, "magnetic_order": "none"}, "notes_on_the_results": {"notes": ["Where the asymmetry is near 1, Vzz's sign and axis say little."]}, "run_times": {"this_property": ["r²SCAN+rVV10 single point with electric field gradients (4 atoms, 256 k-points): 9 s on 4 vCPUs (Intel Xeon)."]}}